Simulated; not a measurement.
{"formula": "HfO2", "space_group": "P4_2/nmc", "property": "point defect", "of": {"defect": "interstitial Li"}, "method": {"name": "HSE06 supercell at one k-point, with the atoms relaxed from where r²SCAN left them after a search in PBEsol, and corrected for its size, with r²SCAN's changes of energy in a larger supercell of 144 atoms", "program": "VASP 6.6.1, with our DFT code for the band gap and the permittivities, and pydefect 0.10.1 for the correction", "known_error": "This sort of defect wasn't checked systematically, but donors' levels deeper than 0.1 eV were 0.3 eV from measured ones on average, and anion vacancies' 0.5 eV; those tests had no larger supercell and no relaxation in the hybrid."}, "notes": ["Charges from +1 to −1 were calculated, in a supercell of 60 atoms whose images lie 9.5 Å apart. There, at one mean-value k-point, away from Γ, VASP relaxed seven defect structures with PBEsol, and then, with r²SCAN, the best at each charge that the defect held. A relaxation stops, often at its first step in the second functional, once it is predicted to gain under 4 meV more in the first or 8 meV in the second, and that gain is counted. One that runs out of steps may have up to 50 meV left. The size correction (after Kumagai and Oba) uses a static permittivity of 17 to 174 by axis.", "A charge more negative than 0 would be unusual for this defect, and isn't counted.", "Only the nearest neighbours are listed, so longer bonds may be left out.", "The remaining notes are on the crystal's structure and ground state.", "The gap in r²SCAN is typically 20 to 30% too narrow, by our tests."], "caution": "Some of these results are doubtful; see the notes after them.", "structure": {"origin_choice": 2, "cell": {"a": 3.577, "c": 5.203}, "sites": [["Hf", "2a", 0.75, 0.25, 0.75], ["O", "4d", 0.25, 0.25, 0.0539]], "relaxed_in": "r²SCAN", "starting_structure": "a calculated one from the Materials Project"}, "values": {"host_band_gap_eV": 6.37, "stable_charges": [1], "further_charges_may_be_stable": true, "transition_levels": []}, "ground_state": {"method": "r²SCAN", "program": "our DFT code", "energy_above_hull_meV_per_atom": 48, "magnetic_order": "none"}, "notes_on_the_results": {"notes": ["VASP then relaxed the perfect cell and three of the defect's structures in HSE06, on the same lattice. The perfect cell's atoms hardly moved. The valence-band top is the perfect cell's highest level, moved by r²SCAN's step from its k-point to the true top, and the gap of 6.4 eV is HSE06's by our DFT code. These values leave out spin–orbit coupling, which hardly changes the ground state's gap.", "The study in r²SCAN has these doubts. At a charge of −1, but for the move of the conduction-band bottom to HSE06's, electrons are bound hardly more deeply than in the perfect crystal, if at all, and may lie on the host. So that charge isn't counted. Whether a charge more negative than +1 is stable isn't known, since that turns on an energy that this method can't give. The hybrid started only from its structures, so a level beside a charge of −1 isn't settled here either.", "With r²SCAN, VASP also relaxed the states that are stable or nearly so in a larger supercell, of 144 atoms whose images lie 12.6 Å apart, and corrected them likewise. That changed their energies by −0.08 eV at +1 and +0.32 eV at −1. HSE06 wasn't run in that cell, and its energies at those charges are given the same changes.", "As the Fermi level rises through the gap, the defect's charge seems to go from +1 to −1. (+1/−1) isn't settled: at a charge of 0, the search for a trapped electron found only one that has at most a quarter of its orbital on any one atom, and whose depth this method can't give. Such a carrier can still be a small polaron that one atom shares with its neighbours. By r²SCAN or r²SCAN+rVV10, with the self-interaction taken out, most that we examined had over two thirds of their orbital on seven atoms. Whatever that state's energy, the charges +1 and −1 cross 5.59 eV above the valence-band top and 0.77 eV below the conduction-band bottom, so the donor level is at least that deep. The charge of −1 may not be stable at all, since the state at a charge of 0 may lie lower.", "Counting from the valence-band top, the study from r²SCAN's energies, in the same gap, has (+1/−1) unsettled at 5.56 eV. Not all of that study's levels are settled.", "At a charge of +1, it has 4 O at 1.93 Å. At a charge of −1, it has 4 O at 1.79 to 1.85 Å.", "The defect's own relaxation in HSE06 gained 0.01 eV at +1 and 0.01 eV at −1.", "At a charge of −1 the defect has more electrons than its kind usually holds. The extra electrons may be trapped on the host's atoms beside it, and no run shows whether they would be lower if trapped far away.", "These further numbers aren't settled. A state at a charge of 0 isn't counted, since a carrier is held only weakly or loosely, and a distortion that wasn't calculated might trap it. If it is counted, then by HSE06's own states, at +1, 0 and −1, the metastable (+1/0) lies 0.53 eV below the conduction-band bottom, and the uncounted state at a charge of 0 misses being stable by 0.25 eV.", "HSE06 often makes so wide a gap too narrow, by a few tenths of an eV or, in the widest, by over 2 eV, so levels may lie further from one edge or both than is given, and one just inside the true gap may be missed.", "The remaining notes are on the crystal's structure and ground state.", "The crystal lies 48 meV per atom above another structure of this formula, a measured one (COD 1528988) in space group P2_1/c."]}, "run_times": {"this_property": ["Our DFT code, r²SCAN single point (6 atoms, 150 k-points): 5 s on 4 vCPUs (AMD EPYC).", "Our DFT code, HSE06 single point with band energies (6 atoms, 72 k-points, bands at 3 k-points): 16 s on 16 vCPUs (AMD EPYC).", "Our DFT code, r²SCAN single point with band energies (6 atoms, 256 k-points, bands at 4 k-points): 7 s on 4 vCPUs (AMD EPYC).", "Our DFT code, r²SCAN DFPT Γ-point phonons, permittivity and Born charges with their ground state (6 atoms, 150 k-points, further k-points of its own for the field's response): 28 s on 4 vCPUs (AMD EPYC).", "pydefect, finite-size charge corrections, 18 runs: 2 to 5 s each on 4 vCPUs, summing to 45 s.", "Its runs, timed or not, include those on the perfect crystal, and the semilocal search for the defect's structures."]}}